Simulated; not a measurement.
{"series": "Capture at the levels of Ga_Ge–v_Ge in germanium", "what_changes": "the charge", "about": "These values are gathered from the members' own records, and the series may have further members that aren't given here. A pair of members is compared in the methods that have both. The methods disagree on it if two put it in opposite orders, each by more than any stated margin, and it's otherwise too close to tell if one is within that margin. Signs are counted likewise. A percentage is null where the mean size is within the margin. Agreement between methods doesn't show that they're right.", "quantities": [{"quantity": "the level above the valence band, in eV", "methods_and_checks": ["DFT, in supercells of 120 to 224 sites, with the screened hybrid HSE06, r²SCAN with 1/ε∞ of exact exchange (DD-r²SCAN), the middle-range hybrid HISS and plain r²SCAN. Each has its own band edges and its own curves, along the line between the two charges' minima. A small v is a vacancy. HSE06's levels passed their lab check, missing 55 measured ones, mostly in Si, Ge and GaN, by 0.13 eV on average (10% of the gap), while HISS's and r²SCAN's failed it. HSE06's differences within a host missed by 0.14 eV, nearly their own mean size, its only three in oxides were about 0.4 eV too shallow, and no gate oxide or silicon nitride was checked."], "members": [{"member": "(-1/-2)", "note": "Its own record has further notes.", "HSE06": 0.37, "DD-r²SCAN": 0.35, "HISS": 0.5}, {"member": "(-2/-3)", "note": "Its own record has further notes.", "HSE06": 0.57, "DD-r²SCAN": 0.57, "HISS": 0.78}], "agreement": {"margin": 0.03, "all methods": {"on_each_member's_sign": {"disagree": 0}, "on_each_pair's_order": {"disagree": 0}}, "DD-r²SCAN against HSE06": {"on_each_member's_sign": {"disagree": 0}, "on_each_pair's_order": {"disagree": 0}, "mean_difference": -0.01, "mean_absolute_difference_as_percent_of_the_mean_size": 2.1, "mean_absolute_difference_in_changes_between_members_as_percent_of_their_mean_size": 10.0}, "HISS against HSE06": {"on_each_member's_sign": {"disagree": 0}, "on_each_pair's_order": {"disagree": 0}, "mean_difference": 0.17, "mean_absolute_difference_as_percent_of_the_mean_size": 36.2, "mean_absolute_difference_in_changes_between_members_as_percent_of_their_mean_size": 40.0}}}, {"quantity": "the mean of the two charges' relaxation energies, in eV", "methods_and_checks": ["DFT, in supercells of 120 to 224 sites, with the screened hybrid HSE06, r²SCAN with 1/ε∞ of exact exchange (DD-r²SCAN), the middle-range hybrid HISS and plain r²SCAN. Each has its own band edges and its own curves, along the line between the two charges' minima. A small v is a vacancy. These missed their lab check: 20 in HSE06, mostly in GaN, were too large by 0.17 eV on average (53% of their mean), as an offset and not a factor, though changes within a host were good to 28%."], "members": [{"member": "(-1/-2)", "note": "Its own record has further notes."}, {"member": "(-2/-3)", "note": "Its own record has further notes."}]}, {"quantity": "the classical barrier to capturing an electron, in eV, where the level is in the gap and the curves give one under 2.5", "methods_and_checks": ["DFT, in supercells of 120 to 224 sites, with the screened hybrid HSE06, r²SCAN with 1/ε∞ of exact exchange (DD-r²SCAN), the middle-range hybrid HISS and plain r²SCAN. Each has its own band edges and its own curves, along the line between the two charges' minima. A small v is a vacancy. These missed their lab check: half of 16 in HSE06 were 0.12 to 2.3 eV where the measured activation energy is under 0.09, so a high one doesn't show that the real capture is slow."], "members": [{"member": "(-1/-2)", "note": "Its own record has further notes. HSE06's is 0.3 to 0.6, by where the extension begins."}, {"member": "(-2/-3)", "note": "Its own record has further notes.", "DD-r²SCAN": 0.01, "HISS": 0.01}]}]}